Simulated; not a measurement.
{"formula": "MnMoO4", "space_group": "C2/m", "property": "electric field gradients and quadrupole couplings", "method": {"name": "r²SCAN+U (U = 1.7 eV on Mn and 2.7 eV on Mo)", "program": "dft", "known_error": "In our tests on 74 crystals, none a known magnet or with a U, 83 quadrupole couplings lay typically 10% from the measured ones, but small ones can be far off, and in four salts with nearly degenerate d orbitals Fe's Mössbauer splittings were mostly 1.6 to 3 times too large."}, "notes": ["The gradients are for atoms at rest. Vzz is the tensor's principal value of largest size. A coupling is the size of eQVzz/h, for the isotope's tabulated quadrupole moment Q (Stone, IAEA, INDC(NDS)-0833, 2021). A site's number counts its element's sites in the structure's order.", "The gradients are those of the magnetic state, whose order, uneven filling of the orbitals or slight distortion can give a site a gradient or an asymmetry that the structure's symmetry forbids. Where it makes a site's atoms differ, the largest is given. An NQR line leaves out the hyperfine field of that order, which would split it.", "The remaining notes are on the crystal's structure and ground state.", "A real form can lie above another if it is made at high pressure or temperature. DFT can also misrank two forms, as r²SCAN puts rutile above anatase, and hcp Co above bcc.", "In our tests on oxides of divalent Mn or Ni, the gap in r²SCAN with a U was mostly too narrow, by up to 1.8 eV.", "r²SCAN+U can choose the wrong magnetic order, or give one to a crystal that really has none."], "caution": "Some of these results are doubtful; see the notes after them.", "structure": {"cell": {"a": 10.531, "b": 9.528, "c": 7.174, "beta": 106.48}, "sites": [["Mn", "4g", 0, 0.1835, 0], ["Mn", "4i", 0.2058, 0, 0.3628], ["Mo", "4h", 0, 0.2501, 0.5], ["Mo", "4i", 0.2696, 0, 0.9057], ["O", "4i", 0.1424, 0, 0.0367], ["O", "4i", 0.1995, 0, 0.652], ["O", "8j", 0.0419, 0.1531, 0.3094], ["O", "8j", 0.1361, 0.348, 0.03], ["O", "8j", 0.1378, 0.3539, 0.6073]], "relaxed_in": "r²SCAN+U (U = 1.7 eV on Mn and 2.7 eV on Mo)", "starting_structure": "a measured one from the Crystallography Open Database"}, "values": {"sites": {"Mn1": {"Vzz_1e21_V_per_m2": 2.15, "asymmetry": 0.24, "Vzz_axis": "at 50° to its shortest bond (to O)", "isotope": "55Mn", "quadrupole_coupling_size_MHz": 17.2, "highest_NQR_line_MHz": 5.1}, "Mn2": {"Vzz_1e21_V_per_m2": -1.79, "asymmetry": 0.41, "Vzz_axis": "along a", "isotope": "55Mn", "quadrupole_coupling_size_MHz": 14.3, "highest_NQR_line_MHz": 4.15}, "Mo1": {"Vzz_1e21_V_per_m2": -7.53, "asymmetry": 0.73, "isotope": "95Mo", "quadrupole_coupling_size_MHz": 4.0, "highest_NQR_line_MHz": 1.11}, "Mo2": {"Vzz_1e21_V_per_m2": 3.78, "asymmetry": 0.44, "isotope": "95Mo", "quadrupole_coupling_size_MHz": 2.01, "highest_NQR_line_MHz": 0.582}, "O1": {"Vzz_1e21_V_per_m2": 2.3, "asymmetry": 0.1, "isotope": "17O", "quadrupole_coupling_size_MHz": 1.42, "highest_NQR_line_MHz": 0.426}, "O2": {"Vzz_1e21_V_per_m2": 2.94, "asymmetry": 0.7, "isotope": "17O", "quadrupole_coupling_size_MHz": 1.82, "highest_NQR_line_MHz": 0.506}, "O3": {"Vzz_1e21_V_per_m2": -3.48, "asymmetry": 0.92, "isotope": "17O", "quadrupole_coupling_size_MHz": 2.15, "highest_NQR_line_MHz": 0.577}, "O4": {"Vzz_1e21_V_per_m2": 3.23, "asymmetry": 0.59, "isotope": "17O", "quadrupole_coupling_size_MHz": 2.0, "highest_NQR_line_MHz": 0.567}, "O5": {"Vzz_1e21_V_per_m2": 3.13, "asymmetry": 0.4, "isotope": "17O", "quadrupole_coupling_size_MHz": 1.94, "highest_NQR_line_MHz": 0.564}}}, "ground_state": {"method": "r²SCAN+U", "program": "dft", "energy_above_hull_meV_per_atom": 17, "magnetic_order": "antiferromagnetic"}, "notes_on_the_results": {"notes": ["By Löwdin's projections, Mn1's d orbitals hold 5.18 electrons, and dxy + dx²−y² − (dxz + dyz)/2 − dz² is +0.01, with z along the axis of Vzz; Mn2's d orbitals hold 5.18 electrons, and dxy + dx²−y² − (dxz + dyz)/2 − dz² is −0.01, with z along the axis of Vzz. These counts move charge from anions to cations, so they compare only between sites with like neighbours, and to about 0.03 electron. A positive imbalance makes Vzz more positive, but uneven p orbitals, which aren't counted, often outweigh it.", "Where the asymmetry is near 1, Vzz's sign and axis say little.", "The remaining notes are on the crystal's structure and ground state.", "The crystal lies 17 meV per atom above another structure of this formula, one from the Materials Project in space group P2/c."]}, "run_times": {"this_property": ["r²SCAN+U single point with electric field gradients (48 atoms, 72 k-points, spin-polarised): 60 s on 16 vCPUs (AMD EPYC).", "r²SCAN+U single point (48 atoms, 72 k-points, spin-polarised): 83 s on 16 vCPUs (AMD EPYC).", "Together these used 38 vCPU-minutes."]}}